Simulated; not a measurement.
{"formula": "LiTlHg2S4", "space_group": "I-42m", "property": "band gap", "method": {"name": "HSE06, without phonons or spin–orbit coupling, but for the values that name the coupling", "program": "dft", "known_error": "In our tests on 150 semiconductors to which it gave 1 to 4 eV, HSE06 missed the measured gap by 0.3 eV on average, and was up to about 1 eV too narrow in ionic ones."}, "notes": ["The change that spin–orbit coupling makes to the gap is from HSE06 made self-consistent with it."], "structure": {"cell": {"a": 5.802, "c": 11.61}, "sites": [["Li", "2a", 0, 0, 0], ["Tl", "2b", 0, 0, 0.5], ["Hg", "4d", 0, 0.5, 0.25], ["S", "8i", 0.24, 0.24, 0.1198]], "relaxed_in": "r²SCAN+rVV10", "starting_structure": "a calculated one from the Alexandria database"}, "values": {"band_gap_eV": 1.33, "gap_type": "direct", "valence_top_at": "Γ", "conduction_bottom_at": "Γ", "least_direct_gap_eV": 1.33, "band_gap_with_spin_orbit_eV": 1.32, "least_direct_gap_with_spin_orbit_eV": 1.32}, "ground_state": {"method": "r²SCAN+rVV10", "program": "dft", "energy_above_hull_meV_per_atom": 20, "band_gap_eV": 0.73, "band_gap_with_spin_orbit_eV": 0.72, "magnetic_order": "none"}, "notes_on_the_results": {"notes": ["The coupling changes the ground state's gap by at most a third, and on average narrows its direct gaps by under a third of the least one, so the bands are taken not to be inverted by it."]}, "run_times": {"this_property": ["HSE06 single point (8 atoms, 75 k-points): 16 s on 16 vCPUs (Intel Xeon).", "HSE06+SOC single point (8 atoms, 75 k-points): 62 s on 16 vCPUs (Intel Xeon).", "Together these used 21 vCPU-minutes."]}}